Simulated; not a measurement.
{"formula": "Ca10Si3O12(SO4)3F2", "space_group": "P-6", "property": "electronic permittivity and Born charges", "method": {"name": "HSE06 perturbation theory, with the ions held, on the structure from r²SCAN", "program": "dft", "known_error": "In our tests of HSE06 on 19 crystals without moments, the electronic permittivity was typically 2% from the measured one, and at worst 35% too low."}, "notes": ["The indices and the reflectance, at normal incidence, hold well below the gap and above the vibrations, and the polarisability is by Clausius and Mossotti's relation. A single permittivity is a mean over directions, and the single index and the reflectance follow from the mean electronic permittivity. The principal indices are listed lowest first, and the birefringence is their spread.", "Tensors have x along a and y in the plane of a and b, and a Born tensor is that of the atom at its site's listed position, with a row for each direction of the field. An element's sites are numbered in the structure's order.", "The structure's stability wasn't tested in HSE06.", "The remaining notes are on the crystal's structure and ground state.", "The gap in r²SCAN is typically 20 to 30% too narrow, by our tests."], "structure": {"cell": {"a": 9.408, "c": 6.916}, "sites": [["Ca", "2g", 0, 0, 0.2243], ["Ca", "2h", "1/3", "2/3", 0.227], ["Ca", "3j", 0.4224, 0.0857, 0], ["Ca", "3k", 0.4308, 0.3462, 0.5], ["Si", "3j", 0.056, 0.6959, 0], ["S", "3k", 0.0433, 0.3003, 0.5], ["O", "3j", 0.1928, 0.1606, 0], ["O", "3j", 0.197, 0.453, 0], ["O", "3k", 0.074, 0.8677, 0.5], ["O", "3k", 0.1623, 0.4779, 0.5], ["O", "6l", 0.0014, 0.5788, 0.1922], ["O", "6l", 0.3153, 0.0644, 0.3288], ["F", "1e", "2/3", "1/3", 0], ["F", "1f", "2/3", "1/3", 0.5]], "relaxed_in": "r²SCAN", "starting_structure": "a calculated one from the Materials Project"}, "values": {"electronic_permittivity": 2.69, "refractive_index": 1.64, "principal_refractive_indices": [1.638, 1.638, 1.643], "birefringence": 0.006, "reflectance_below_the_gap": 0.059, "electronic_polarisability_Å3_per_formula_unit": 45.6, "electronic_permittivity_tensor": [[2.68, 0, 0], [0, 2.68, 0], [0, 0, 2.7]], "born_charges_e": [{"site": "Ca1", "mean": 2.39, "tensor": [[2.3, -0.06, 0], [0.06, 2.3, 0], [0, 0, 2.57]]}, {"site": "Ca2", "mean": 2.39, "tensor": [[2.42, -0.04, 0], [0.04, 2.42, 0], [0, 0, 2.33]]}, {"site": "Ca3", "mean": 2.46, "tensor": [[2.58, -0.17, 0], [-0.13, 2.48, 0], [0, 0, 2.31]]}, {"site": "Ca4", "mean": 2.45, "tensor": [[2.26, 0.08, 0], [0.01, 2.42, 0], [0, 0, 2.66]]}, {"site": "Si", "mean": 2.89, "tensor": [[3.12, -0.19, 0], [-0.33, 2.73, 0], [0, 0, 2.83]]}, {"site": "S", "mean": 3.53, "tensor": [[3.34, 0.03, 0], [0.04, 3.77, 0], [0, 0, 3.47]]}, {"site": "O1", "mean": -1.93, "tensor": [[-1.56, -0.22, 0], [-0.21, -2.6, 0], [0, 0, -1.61]]}, {"site": "O2", "mean": -1.84, "tensor": [[-2.14, 0.25, 0], [0.26, -1.93, 0], [0, 0, -1.47]]}, {"site": "O3", "mean": -1.55, "tensor": [[-2.04, -0.4, 0], [-0.42, -1.45, 0], [0, 0, -1.16]]}, {"site": "O4", "mean": -1.58, "tensor": [[-1.13, -0.22, 0], [-0.3, -2.42, 0], [0, 0, -1.2]]}, {"site": "O5", "mean": -1.88, "tensor": [[-1.53, 0.07, 0.14], [0.11, -1.73, 0.25], [0.17, 0.29, -2.39]]}, {"site": "O6", "mean": -1.5, "tensor": [[-1.12, 0.02, 0.09], [0.05, -1.46, 0.44], [0.03, 0.48, -1.91]]}, {"site": "F1", "mean": -1.3, "tensor": [[-1.55, 0.04, 0], [-0.04, -1.55, 0], [0, 0, -0.8]]}, {"site": "F2", "mean": -1.25, "tensor": [[-1.51, 0.02, 0], [-0.02, -1.51, 0], [0, 0, -0.74]]}]}, "ground_state": {"method": "r²SCAN", "program": "dft", "energy_above_hull_meV_per_atom": 11, "magnetic_order": "none"}, "run_times": {"this_property": ["HSE06 single point (42 atoms, 12 k-points): 37 s on 16 vCPUs (Intel Xeon).", "HSE06 DFPT permittivity and Born charges with their ground state (42 atoms, 12 k-points, further k-points of its own for the field's response): 2.6 min on 32 vCPUs (Intel Xeon).", "Together these used 95 vCPU-minutes."]}}